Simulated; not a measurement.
{"formula": "Ni12Al3Sb", "space_group": "P4/mmm", "property": "magnetic moments under pressure", "method": {"name": "r²SCAN, from cells of slightly less and more volume with the shape and atoms relaxed, at 0 K", "program": "dft", "known_error": "In our tests of r²SCAN on three strongly magnetic metals, the net moment's fall with pressure was within 12% of the measured one in two of them, but three times too small in YFe₂, and in 29 crystals whose d ln m/d ln V was 1 or more, another meta-GGA found no magnetic order in half, and typically differed by a factor of two in the rest."}, "notes": ["The values leave out spin–orbit coupling."], "caution": "The crystal's structure or ground state is in some doubt; see the notes after the results.", "values": {"log_moment_slope_with_log_volume": 1.63, "hydrostatic_bulk_modulus_GPa": 198}, "structure": {"cell": {"a": 3.577, "c": 14.207}, "sites": [["Ni", "1a", 0, 0, 0], ["Ni", "1b", 0, 0, 0.5], ["Ni", "2g", 0, 0, 0.2449], ["Ni", "4i", 0, 0.5, 0.1218], ["Ni", "4i", 0, 0.5, 0.3661], ["Al", "1c", 0.5, 0.5, 0], ["Al", "2h", 0.5, 0.5, 0.2426], ["Sb", "1d", 0.5, 0.5, 0.5]], "relaxed_in": "r²SCAN", "starting_structure": "a calculated one from the Alexandria database"}, "ground_state": {"method": "r²SCAN", "program": "dft", "energy_above_hull_meV_per_atom": 7, "magnetic_order": "antiferromagnetic", "kind_of_order_is_decided_in_this_method": false}, "notes_on_the_results": {"notes": ["With 2% less and more volume (steps of 0.02 in ln V), and the shape and atoms relaxed, in the same magnetic order, the pressure changes by +4.15 and −3.77 GPa, which is a bulk modulus of 198 GPa. Each 1% of volume changes a by 0.33% and c by 0.34%.", "The integral of the spin density's size, which is 0.27 μB per atom, changes by −3.21% when squeezed and by +3.30% when stretched, so d ln m/d ln V is 1.63.", "The remaining notes are on the crystal's structure and ground state.", "The magnetic order is undecided, since the lowest states are too close to rank with confidence. DFT often gives a metal weak moments that the real one lacks, so this one's may not be real."]}, "run_times": {"this_property": ["r²SCAN relaxation in a fixed cell, 5 runs (32 atoms, 242 k-points, spin-polarised): from 76 s (1 step) to 3.8 min (3 steps) on 16 vCPUs (Intel Xeon), summing to 12 min."]}}